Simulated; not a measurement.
{"formula": "La2Th", "space_group": "I4/mmm", "property": "orbital make-up of the electronic states", "method": {"name": "r²SCAN, with Löwdin's projections of the states", "program": "our DFT code", "known_error": "In our tests on 61 crystals, our DFT code and VASP agreed within 0.05 eV on a centre and 1 point on a share nine times in ten, but another choice of orbitals often changes a share by 10 to 60% of itself, and typically moves a centre by 0.1 eV, or by 0.3 for an early metal's d and 0.7 for a metal's p."}, "notes": ["Our DFT code projects the states on free atoms' orbitals, made orthogonal by Löwdin's method, and our own script averages over energy, so counts and shares are approximate.", "A shell's centre is the mean energy of the middle 80% of its filled states, over all its element's atoms, and its marks are the means around their 10% and 90% points. Its count includes its share of the bonds, so a formally empty shell has one too.", "Energies are from the Fermi level, and states are counted down to −12 eV, or −17 for La 5d and Th 6d. A shell may have gaps between its marks, so its centre is a mean and needn't be a level. Weight in a distant band can pull a mark far out, and the centre too.", "Densities of states are of both spins, and are converged to about 5%, except beside narrow peaks and in dips. Those at the Fermi level are averaged over about 0.1 eV, so beside a steep edge they take in its tail.", "The rest of the states lies in shells that aren't named, such as most elements' outer s, or in no orbital, as between the atoms. Most metals' empty p shells aren't projected on, so their neighbours' counts and shares take in part of that weight.", "The d shells of La and Th are wide enough to take in part of the neighbours' states, so their weight in the filled states and at the Fermi level can be too high.", "The f shell of La is empty in the free atom, so its count is mixed in from other states, and its weight in the filled states and at the Fermi level depends much on the projection.", "The f shell of Th is empty in the free atom, so its count is mixed in from other states, and its weight in the filled states and at the Fermi level depends much on the projection.", "These states are calculated without spin–orbit coupling, which would split Th 5f and Th 6d."], "structure": {"cell": {"a": 3.618, "c": 16.181}, "sites": [["La", "4e", 0, 0, 0.3477], ["Th", "2a", 0, 0, 0]], "relaxed_in": "r²SCAN", "starting_structure": "a calculated one from the Alexandria database"}, "values": {"filled_shells": {"La 5d": {"electrons_per_atom": 2.3, "centre_eV": -1.09, "lower_mark_eV": -2.0, "upper_mark_eV": -0.2}, "La 4f": {"electrons_per_atom": 0.1, "centre_eV": -0.78, "lower_mark_eV": -1.7, "upper_mark_eV": -0.1}, "Th 6d": {"electrons_per_atom": 2.9, "centre_eV": -1.29, "lower_mark_eV": -2.1, "upper_mark_eV": -0.4}, "Th 5f": {"electrons_per_atom": 0.4, "centre_eV": -0.69, "lower_mark_eV": -1.6, "upper_mark_eV": -0.2}}, "states_at_the_fermi_level_per_eV_per_atom": 0.98, "mean_states_per_eV_per_atom_in_ranges_from_the_fermi_level": {"−1.5 to 0 eV": 1.4, "−0.3 to 0 eV": 1.14, "0 to 0.3 eV": 1.16, "0 to 1.5 eV": 1.62}, "shares_at_the_fermi_level_percent": {"La 5d": 54, "Th 6d": 19, "Th 5f": 9, "La 4f": 6, "the rest": 13}, "states_at_the_fermi_level_per_eV_per_atom_of_its_element": {"La 5d": 0.79, "La 4f": 0.087, "Th 6d": 0.55, "Th 5f": 0.25}}, "ground_state": {"method": "r²SCAN", "program": "our DFT code", "energy_above_hull_meV_per_atom": 0, "magnetic_order": "none"}, "notes_on_the_results": {"notes": ["Within 1.5 eV of the Fermi level the density of states, per eV and atom and averaged over about 0.1 eV, is highest (2.70) at the upper end of that range. Within 1.5 eV of the Fermi level it is lowest (0.98) at the Fermi level."]}, "run_times": {"this_property": ["Our DFT code, r²SCAN single point with density of states (3 atoms, 10×10×10 k-mesh, 19×19×19 k-mesh for the density of states): 52 s on 4 vCPUs (Intel Xeon)."]}}